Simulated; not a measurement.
{"formula": "TlNpO(PO4)", "space_group": "C2/c", "property": "electric field gradients and quadrupole couplings", "method": {"name": "r²SCAN+U (U = 1 eV on Np)", "program": "dft", "known_error": "In our tests on 74 crystals, none a known magnet or with a U, 83 quadrupole couplings lay typically 10% from the measured ones, but small ones can be far off, and in four salts with nearly degenerate d orbitals Fe's Mössbauer splittings were mostly 1.6 to 3 times too large."}, "notes": ["The gradients are for atoms at rest. Vzz is the tensor's principal value of largest size. A coupling is the size of eQVzz/h, for the isotope's tabulated quadrupole moment Q (Stone, IAEA, INDC(NDS)-0833, 2021). A site's number counts its element's sites in the structure's order.", "Spin–orbit coupling is left out, which can move the gradients at and beside Tl and Np. In our tests it moved some heavy elements' by next to nothing, and Bi's in Bi₂Se₃ by over half.", "We haven't compared a gradient at Tl with measurement, so the known error doesn't cover it.", "The gradients are those of the magnetic state, whose order, uneven filling of the orbitals or slight distortion can give a site a gradient or an asymmetry that the structure's symmetry forbids. Where it makes a site's atoms differ, the largest is given. An NQR line leaves out the hyperfine field of that order, which would split it.", "The remaining notes are on the crystal's structure and ground state.", "The ground state's moments on neptunium are the spins alone, without the orbital moments that spin–orbit coupling brings. The real moments on neptunium, and their order, may be quite different, or they may vanish.", "With spin–orbit coupling a gap in r²SCAN+U is usually too narrow, so it needn't be nearer the real one than the gap without.", "r²SCAN+U can choose the wrong magnetic order, or give one to a crystal that really has none."], "caution": "The crystal's structure or ground state is in some doubt; see the notes after the results.", "values": {"sites": {"Tl": {"Vzz_1e21_V_per_m2": -16.4, "asymmetry": 0.68}, "Np": {"Vzz_1e21_V_per_m2": null}, "P": {"Vzz_1e21_V_per_m2": 0.75, "asymmetry": 0.14}, "O1": {"Vzz_1e21_V_per_m2": -1.55, "asymmetry": 0.29, "Vzz_axis": "at 82° to its shortest bond (to Np)", "isotope": "17O", "quadrupole_coupling_size_MHz": 0.957, "highest_NQR_line_MHz": 0.282}, "O2": {"Vzz_1e21_V_per_m2": 9.15, "asymmetry": 0.06, "Vzz_axis": "towards a neighbouring P", "isotope": "17O", "quadrupole_coupling_size_MHz": 5.66, "highest_NQR_line_MHz": 1.7}, "O3": {"Vzz_1e21_V_per_m2": 9.4, "asymmetry": 0.02, "Vzz_axis": "towards a neighbouring P", "isotope": "17O", "quadrupole_coupling_size_MHz": 5.82, "highest_NQR_line_MHz": 1.74}}}, "structure": {"cell": {"a": 7.329, "b": 9.809, "c": 7.943, "beta": 116.52}, "sites": [["Tl", "4e", 0, 0.334, 0.25], ["Np", "4a", 0, 0, 0], ["P", "4e", 0, 0.6897, 0.25], ["O", "4e", 0, 0.0711, 0.25], ["O", "8f", 0.0774, 0.218, 0.636], ["O", "8f", 0.1752, 0.402, 0.885]], "relaxed_in": "r²SCAN+U (U = 1 eV on Np)", "starting_structure": "a calculated one from the Alexandria database"}, "ground_state": {"method": "r²SCAN+U", "program": "dft", "energy_above_hull_meV_per_atom": 49, "magnetic_order": "ferromagnetic", "kind_of_order_is_decided_in_this_method": false}, "notes_on_the_results": {"notes": ["In 10²¹ V/m², Vzz comes out as +53.8 (asymmetry 0.49) at Np. That isn't given as a value, since the f shell may be partly filled, and this calculation can't be relied on for which of its orbitals are filled.", "By Löwdin's projections, O1's p orbital along the axis of Vzz holds 1.65 electrons, and the two across it 1.57 each on average; O2's p orbital along the axis of Vzz holds 1.53 electrons, and the two across it 1.75 each on average; O3's p orbital along the axis of Vzz holds 1.53 electrons, and the two across it 1.77 each on average. These counts move charge from anions to cations, so they compare only between sites with like neighbours, and to about 0.03 electron. In our tests such counts followed large changes of a gradient, but not always those of about 10%.", "The remaining notes are on the crystal's structure and ground state.", "The magnetic order is undecided, since the lowest states are too close to rank with confidence.", "The electrons with a U may settle in several states, and this is the lowest that a search found in this cell."]}, "run_times": {"this_property": ["r²SCAN+U single point with electric field gradients (16 atoms, 180 k-points, spin-polarised): 46 s on 16 vCPUs (Intel Xeon).", "r²SCAN+U single point (16 atoms, 180 k-points, spin-polarised): 56 s on 16 vCPUs (Intel Xeon).", "Together these used 27 vCPU-minutes."]}}